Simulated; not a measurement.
{"formula": "V6BP2", "space_group": "P-62m", "property": "relaxed structure and formation energy", "method": {"name": "r²SCAN", "program": "dft", "known_error": "On compounds other than oxides and halides in our tests, it missed measured formation enthalpies by 0.06 eV per atom and volumes by 1.6% on average. Its competing phases and elements may have used any of our builds. Put on one zero, their energies agreed within 0.13 meV per atom in nine of ten, but about one magnetic run in fifty ended in another state."}, "notes": ["A learned potential took the relaxation's first steps, and DFT finished it. No distortion of lower symmetry was looked for, except any that an order of spins or orbitals brings, so the crystal may be unstable against one.", "The hull is built from a list of measured and predicted phases of these elements, in the same method. Most of those were relaxed by a learned potential and then loosely by DFT, which in a few left the potential's cell as it was.", "In our tests the cohesive energies of 22 transition metals missed by 0.4 eV per atom on average, and a compound carries its elements' errors in proportion.", "The states at the Fermi level are averaged over about 0.1 eV.", "A label such as V1 counts that element's sites, in the structure's order.", "Our list of phases has no other structure of this formula, so none was compared."], "values": {"formation_energy_eV_per_atom": -0.765, "energy_above_hull_meV_per_atom": 104, "cohesive_energy_eV_per_atom": 5.32, "band_gap_eV": 0.0, "states_at_fermi_level_per_eV_per_atom": 0.59, "unenhanced_sommerfeld_coefficient_mJ_per_K2_per_mol_of_atoms": 1.38, "density_g_per_cm3": 5.9, "volume_Å3_per_atom": 11.84, "magnetic_order": "none", "dimensions_of_bonding": 3, "is_polar": false, "nearest_neighbours_Å": {"V–B": 2.19, "V–P": 2.42}, "neighbours": {"V1": "1 B at 2.40 Å, 4 P at 2.50 Å and 8 V (4 at 2.62, 2 at 2.82 and 2 at 3.14 Å)", "V2": "2 B at 2.19 Å (92° apart), 2 P at 2.42 Å and 10 V at 2.62 to 3.14 Å [VB₂P₂ tetrahedron, angles 92 to 118°]", "B": "9 V (6 at 2.19 and 3 at 2.40 Å) [BV₉ tricapped trigonal prism]", "P": "9 V (3 at 2.42 and 6 at 2.50 Å)"}, "lowest_mixture_of_other_formulas": [{"formula": "V5B2P", "space_group": "I4/mcm", "share_of_atoms": 0.444, "formation_energy_eV_per_atom": -0.932, "structure_is_by_analogy": true}, {"formula": "V2P", "space_group": "Pnma", "share_of_atoms": 0.333, "formation_energy_eV_per_atom": -0.871, "structure_is_from": "the Materials Project"}, {"formula": "V3P", "space_group": "P4_2/n", "share_of_atoms": 0.222, "formation_energy_eV_per_atom": -0.735, "structure_is_from": "the Materials Project"}], "energy_above_that_mixture_meV_per_atom": 104}, "structure": {"cell": {"a": 6.262, "c": 3.137}, "sites": [["V", "3f", 0.3832, 0, 0], ["V", "3g", 0.7566, 0, 0.5], ["B", "1a", 0, 0, 0], ["P", "2d", "1/3", "2/3", 0.5]], "relaxed_in": "r²SCAN", "before_relaxation": {"source": "a calculated one from the Open Quantum Materials Database", "space_group": "P-62m", "cell": {"a": 6.285, "c": 3.134}, "sites": [["V", "3f", 0.3828, 0, 0], ["V", "3g", 0.7571, 0, 0.5], ["B", "1a", 0, 0, 0], ["P", "2d", "1/3", "2/3", 0.5]]}}, "notes_on_the_results": {"notes": ["Through its 4 P, V1 shares edges with 8 V, and corners with 16 V (V–P–V 64 to 141°). Through its 2 P, V2 shares edges with 2 V, and corners with 12 V (V–P–V 64 to 141°). That count leaves out B.", "The formation energy is relative to bcc V, α-rhombohedral B and black P (measured enthalpies usually start from red P or else from white P, which lies higher).", "No lower state came from starting with parallel or opposed spins."]}, "run_times": {"relaxation_and_ground_state": ["The learned potential PET-OMat, first guess at the structure, which DFT may not use (9 atoms): 11 s on 4 vCPUs (Intel Xeon).", "r²SCAN single point, 12 runs: from 7 s (9 atoms, 396 k-points, light settings) to 27 s (18 atoms, 6×6×6 k-mesh, spin-polarised, light settings) on 4 vCPUs, summing to 3.0 min.", "r²SCAN single point, 5 runs (18 atoms, spin-polarised, light settings): from 10 s (6×6×6 k-mesh) to 30 s (216 k-points) on 16 vCPUs (AMD EPYC), summing to 79 s.", "r²SCAN relaxation (9 atoms, 432 k-points, 7 steps): 20 s on 4 vCPUs (Intel Xeon).", "r²SCAN single point with band energies (9 atoms, 637 k-points, bands at 200 k-points): 10 s on 16 vCPUs (AMD EPYC).", "Together these used 38 vCPU-minutes."]}}